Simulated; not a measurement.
{"formula": "Ca2AcUS6", "space_group": "R3", "property": "refractive index and optical absorption", "method": {"name": "r²SCAN+rVV10 by independent particles, moved to HSE06's gap, without excitons, local fields, phonons or spin–orbit coupling", "program": "dft", "known_error": "We have no test on magnets, and in our tests on 54 other crystals with direct gaps over 1.2 eV, it missed the refractive index measured below the gap by 3% on average."}, "notes": ["In a magnet one shift for all transitions is crude, and those within an ion's own shell, which colour many such crystals, are missing. With uranium, spin–orbit coupling could lower the edge by anything from almost nothing to about 1.2 eV, and no value from this spectrum is corrected for that. If p, d or f levels of uranium form a band edge, spin–orbit coupling mixes them, which can brighten a weak or forbidden transition, though not one that parity forbids. r²SCAN+rVV10 misplaces the f levels of uranium, so the transitions from or to them are unreliable.", "Spin–orbit coupling, which is left out, splits a partly filled f shell, and may change the gap and this spectrum markedly.", "The onsets share the error of HSE06's gap. We have no test on such magnets, and in our tests on four magnetic dioxides of actinides HSE06 missed the measured gap by 0.3 eV on average.", "The remaining notes are on the crystal's structure and ground state.", "A partly filled 5f shell has several states in r²SCAN, and a calculation can end in one that is up to 0.1 eV per atom above the lowest, with another gap and another ranking of the magnetic orders.", "The ground state's moments on uranium are the spins alone, without the orbital moments that spin–orbit coupling brings. The real moments on uranium, and their order, may be quite different, or they may vanish.", "r²SCAN puts the filled 5f levels of uranium too high and the empty ones too low, so the real gap may be much wider than r²SCAN's.", "With spin–orbit coupling a gap in r²SCAN+rVV10 is usually too narrow, so it needn't be nearer the real one than the gap without.", "r²SCAN+rVV10 can choose the wrong magnetic order, or give one to a crystal that really has none."], "caution": "The crystal's structure or ground state is in some doubt; see the notes after the results.", "structure": {"cell": {"a": 7.083, "c": 18.684}, "sites": [["Ca", "3a", 0, 0, 0], ["Ca", "3a", 0, 0, 0.4875], ["Ac", "3a", 0, 0, 0.2061], ["U", "3a", 0, 0, 0.6905], ["S", "9b", 0.0241, 0.73, 0.5992], ["S", "9b", 0.0328, 0.3361, 0.7623]], "relaxed_in": "r²SCAN+rVV10", "starting_structure": "a calculated one from the Alexandria database"}, "values": {"refractive_index_at_long_wavelengths": 2.28, "electronic_permittivity": 5.2, "refractive_index_at_589_nm": 2.41, "birefringence_at_long_wavelengths": 0.003, "birefringence_at_589_nm": 0.003, "abbe_number": 12, "onset_of_direct_absorption_at_1_per_μm_eV": 3.29, "onset_above_band_gap_eV": 0.53, "onset_of_direct_absorption_at_10_per_μm_eV": 3.42, "direct_absorption_at_589_nm_per_μm": 0, "efficiency_of_an_ideal_solar_cell_0.5_μm_thick_by_direct_absorption_percent": 2.7}, "ground_state": {"method": "r²SCAN+rVV10", "program": "dft", "energy_above_hull_meV_per_atom": 112, "magnetic_order": "antiferromagnetic", "kind_of_order_is_decided_in_this_method": false}, "notes_on_the_results": {"notes": ["Every transition is moved up by 1.31 eV, which makes the least direct gap 2.79 eV, as in HSE06. The band gap in HSE06 is 2.76 eV, and without phonons nothing is absorbed between the two.", "The transition across r²SCAN+rVV10's least direct gap is forbidden or nearly so: its Kane energy 2|p|²/m is under 0.01 eV. The first transition at that point whose mean Kane energy is 1 eV or more lies 2.93 eV higher.", "Direct absorption that is under 1 per μm, but can still matter in a thick piece, begins at the least direct gap of 2.79 eV.", "The polarisations' onsets lie close together: their spread, from where one reaches 1 per μm to where all do, is 0.01 eV.", "Up to 10 eV, the mean ε₂, smoothed by 0.1 eV, has peaks of 5.1 at 3.9 eV, 6.6 at 6.6 eV and 5.7 at 8.8 eV.", "Sunlight (AM1.5G) offers 3.4 mA/cm² above the band gap of 2.76 eV, of which a film 500 nm thick on a mirror, with no reflection at its front, absorbs 1.2. With only the radiative loss of a perfect absorber with that gap, a film's efficiency would be 2.7%.", "The remaining notes are on the crystal's structure and ground state.", "The magnetic order is undecided, since the lowest states are too close to rank with confidence. The spins lie 7.1 Å or more apart and hardly couple, so they would be paramagnetic at all but the lowest temperatures.", "The gap depends on the order: in r²SCAN+rVV10 and on the same k-points, another state, with a net moment of 1.0 μB per formula unit, has a gap that is 0.05 eV narrower."]}, "run_times": {"this_property": ["HSE06 single point with band energies, 2 runs (20 atoms, 16 k-points, bands at 2 k-points, spin-polarised): 7.0 to 8.6 min each on 32 vCPUs (Intel Xeon).", "PBEsol+U single point, 2 runs (20 atoms, 4 k-points, spin-polarised): 31 to 46 s each on 4 vCPUs (Intel Xeon).", "PBEsol+U search for the lowest filling of the orbitals (20 atoms, 4 k-points, spin-polarised, light settings): 28 s on 4 vCPUs (Intel Xeon).", "r²SCAN+rVV10 single point with independent-particle optics, 2 runs (20 atoms, 81 k-points, spin-polarised): 2.4 min (1 k-point for the optics, 99 empty bands) and 59 min (165 empty bands, k·p interpolation between the k-points) on 16 vCPUs (Intel Xeon).", "Together these used 25 vCPU-hours."]}}